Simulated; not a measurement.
{"formula": "KNaNdTaO5", "space_group": "P4/nmm", "property": "point defect", "of": {"defect": "Nd vacancy"}, "method": {"name": "r²SCAN supercell at one k-point, searched from several starting structures in PBEsol, corrected for its size, and set against HSE06's band edges", "program": "VASP 6.6.1, with our DFT code for the band edges and the permittivity, and pydefect 0.10.1 for the correction"}, "notes": ["Charges from +1 to −3 were calculated, in a supercell of 72 atoms whose images lie 11.5 Å apart. There, at one mean-value k-point, away from Γ, VASP relaxed 34 defect structures with PBEsol, and then, with r²SCAN, the best at each charge that the defect held. A relaxation stops, often at its first step in the second functional, once it is predicted to gain under 4 meV more in the first or 8 meV in the second, and that gain is counted. One that runs out of steps may have up to 50 meV left. The size correction (after Kumagai and Oba) uses a static permittivity of 11.9 to 12.9 by axis.", "Each charge's spin was chosen at a k-point that splits degenerate levels, and in PBEsol unless another came close there, so a higher one may be the true one. Only the nearest neighbours are listed, so longer bonds may be left out.", "The remaining notes are on the crystal's structure and ground state.", "Nd is calculated as trivalent, with its 4f electrons held in the core, so their moment and levels are left out. Its PAW file is pslibrary's, regenerated with an added f projector that was set by agreement with VASP.", "The gap in r²SCAN is usually too narrow, but the 4f levels that are left out, above all Pr's and Tb's, can really lie inside a wide gap, and make the real one narrower still.", "The ground state's values with spin–orbit coupling are our DFT code's without it, plus the changes that VASP finds in r²SCAN, since our DFT code can't add it with our PAW files that hold 4f electrons in the core."], "caution": "Some of these results are doubtful; see the notes after them.", "values": {"stable_charges": null, "transition_levels": null, "formation_energy_with_fermi_level_at_valence_band_top_eV": null, "formation_energy_with_fermi_level_in_mid_gap_eV": null}, "structure": {"origin_choice": 2, "cell": {"a": 5.742, "c": 8.246}, "sites": [["K", "2a", 0.75, 0.25, 0], ["Na", "2c", 0.25, 0.25, 0.2409], ["Nd", "2b", 0.75, 0.25, 0.5], ["Ta", "2c", 0.25, 0.25, 0.7431], ["O", "2c", 0.25, 0.25, 0.9664], ["O", "8j", 0.0201, 0.0201, 0.6726]], "relaxed_in": "r²SCAN", "starting_structure": "a calculated one from the Materials Project"}, "ground_state": {"method": "r²SCAN", "program": "our DFT code", "energy_above_hull_meV_per_atom": 0, "magnetic_order_without_4f_moments": "none"}, "notes_on_the_results": {"notes": ["The band edges are HSE06's, by our DFT code, 5.0 eV apart. Aligned by the mean electrostatic potential, HSE06's valence-band top lies 0.72 eV below r²SCAN's, and its conduction-band bottom 0.30 eV above r²SCAN's, whose gap is 3.95 eV with the supercell's settings. These values leave out spin–orbit coupling, which hardly changes the ground state's gap. The 4f electrons of Nd are held in the core, so any band edge, level or trapping that they would bring is left out. Unless it is said below, a deep level stays put while those edges move, so its depth changes by that edge's shift.", "The defect's levels aren't settled, since at a charge of +1 the whole cell rearranged.", "The study goes on without counting those runs of the defect, so none of the numbers below is settled. As the Fermi level rises through the gap, the defect's charge goes from +1 to 0, then −2, then −3. (+1/0) lies 0.53 eV above the valence-band top and 4.44 eV below the conduction-band bottom. (0/−2) isn't settled: it comes out 1.11 eV above the valence-band top and 3.87 eV below the conduction-band bottom, but would move towards the trapped hole's level by as much as that one is too deep, divided by its change of charge. The crossing (0/−3) doesn't depend on that, and lies 1.43 eV above the valence-band top. (−2/−3) lies 2.08 eV above the valence-band top and 2.90 eV below the conduction-band bottom: its hole traps itself on a pair of O that were 2.59 Å apart. That comes from the closed shell's own orbital, counted from the band edge, which avoids the self-interaction that spreads such a carrier. This level moves with that edge, so HSE06's shift is no part of its depth.", "At a charge of −3, its 8 nearest O (at first 2.48 Å away) move about 0.25 Å outwards. At a charge of 0, with one unpaired electron and 94% of the atoms' spin on two O, one O atom nearby moves 1.9 Å, and then has 1 O at 1.35 Å, while 2 other O atoms move 1.1 to 1.7 Å. At a charge of +1, with two unpaired electrons and 88% of the atoms' spin on four O, its 8 nearest O (at first 2.48 Å away) move by up to 0.4 Å outwards and 0.3 Å inwards, and two O have formed a bond of 1.51 Å. At a charge of −2 the defect has the trapped hole. It is shared by two O, which close from 2.59 to 2.26 Å and hold 48% and 42% of its orbital.", "Formation energy, not settled: 2.91 eV with the Fermi level in mid-gap (5.55 eV at the valence-band top and −4.55 eV at the conduction-band bottom), under the conditions of growth that favour the defect most, with a chemical potential, counted from the element at 0 K, of −7.74 eV for Nd, in equilibrium with O₂ gas at 1000 K and 1 bar, solid K₃TaO₄ (structure by analogy), solid Na₃TaO₄ (structure by analogy) and solid KTaO₃ from the Materials Project. Under the conditions that favour it least, it costs 6.27 eV more. Where the energy is below zero, the defect would form until it had moved the Fermi level.", "At a charge of −2 the defect can capture an electron from the conduction-band bottom, which frees 2.90 eV. Its luminescence isn't settled, since its levels aren't, so these numbers are only for information. The atoms then move, by 4.2 amu^½ Å in mass-weighted distance, and give 1.71 eV to phonons, so the emission peaks at 1.18 eV. Of that relaxation, 0.46 eV is the correction for the cell's size, mostly for the ions' polarisation beyond it. The motion and its forces are only those within the cell. By the forces that set off that motion, the phonons' mean energy is 50 meV, and so the Huang–Rhys factor is 34. That makes the band 0.69 eV wide at half its height in the cold, and 0.80 eV at 300 K. The two states' parabolas cross 0.20 eV up, which is the classical barrier to capture without light. Any error in HSE06's gap passes into these energies.", "At a charge of +1 at least one starting structure didn't settle, or rearranged the whole cell, and is left out. At a charge of −1 or above, the vacancy's holes can bond the anions around it in many ways. So further starting structures brought those anions together, or moved one towards the empty site. The most promising new structures, if any, were also relaxed in r²SCAN, and count where it finds them clearly lower. A still lower one isn't ruled out.", "These further numbers aren't settled. Another state at a charge of +1 isn't counted, since the whole cell rearranged. If it is counted, then by r²SCAN's own states, at +1, 0, −1, −2 and −3, without the trapped one, the uncounted state at a charge of +1 misses being stable by 0.13 eV."], "on_the_method": {"known_error": "This sort of defect wasn't checked systematically, but donors' levels deeper than 0.1 eV were 0.4 eV from measured ones on average, and anion vacancies' 0.6 eV; formation energies were 0.5 eV off for Schottky and Frenkel pairs, nearly all in halides, and a like calculation of neutral oxygen vacancies was 0.8 eV off."}}, "run_times": {"this_property": ["Our DFT code, r²SCAN single point (18 atoms, 36 k-points): 5 s on 4 vCPUs (AMD EPYC).", "Our DFT code, HSE06 single point (18 atoms, 32 k-points): 19 s on 16 vCPUs (AMD EPYC).", "Our DFT code, r²SCAN single point with band energies (18 atoms, 64 k-points, bands at 4 k-points): 15 s on 4 vCPUs (Intel Xeon).", "Our DFT code, r²SCAN DFPT Γ-point phonons, permittivity and Born charges with their ground state (18 atoms, 36 k-points): 2.6 min on 16 vCPUs (AMD EPYC).", "pydefect, finite-size charge corrections, 41 runs: 2 to 3 s each on 4 vCPUs, summing to 1.7 min.", "Its runs, timed or not, include those on the perfect crystal, and any on an element, but not those behind its hull of competing phases."]}}